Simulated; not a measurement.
{"formula": "Ti3S4", "space_group": "C2/m", "property": "Bader charges", "method": {"name": "r²SCAN, with Bader's analysis of the density", "program": "our DFT code", "known_error": "In our tests on over 100 crystals, our DFT code's and VASP's mean charges of an element differed by 0.01 e in the median, and by about 0.3 e at most, in perchlorates, where our DFT code's match a calculation with all the electrons."}, "notes": ["Sites are numbered by element in the order of the structure's list, and are given only where an element's atoms differ by 0.05 e or more.", "A Bader charge is not an oxidation state: in a salt it's usually smaller, and in an alloy it also counts how the atoms share the space.", "Our own script averages the atoms' charges, and gives any maximum of the density on a bond between two like atoms of a non-metal or metalloid to those atoms.", "Electrons between the atoms, as in an electride, count as an atom's unless the density has a maximum there.", "The remaining notes are on the crystal's structure and ground state.", "Without a U, r²SCAN can turn an insulating sulfide or selenide with moments into a metal, as r²SCAN did GaV₄S₈ in our tests, though most such metals had no gap in HSE06 either.", "r²SCAN can give a metal moments that are too large, or that the real one lacks, and can choose the wrong order."], "caution": "The crystal's structure or ground state is in some doubt; see the notes after the results.", "structure": {"cell": {"a": 13.25, "b": 3.378, "c": 6.015, "beta": 116.56}, "sites": [["Ti", "2a", 0, 0, 0], ["Ti", "4i", 0.2548, 0, 0.2778], ["S", "4i", 0.1208, 0, 0.4502], ["S", "4i", 0.3691, 0, 0.0335]], "relaxed_in": "r²SCAN", "starting_structure": "a calculated one from the Alexandria database"}, "values": {"mean_charges_e": {"Ti": 1.63, "S": -1.22}, "charges_of_unlike_sites_e": {"Ti1": 1.59, "Ti2": 1.65, "S1": -1.18, "S2": -1.27}, "mean_basin_volumes_Å3": {"Ti": 9.6, "S": 22.9}}, "ground_state": {"method": "r²SCAN", "program": "our DFT code", "energy_above_hull_meV_per_atom": 35, "magnetic_order": "ferromagnetic", "kind_of_order_is_decided_in_this_method": false}, "notes_on_the_results": {"notes": ["The remaining notes are on the crystal's structure and ground state.", "The crystal lies 35 meV per atom above another structure of this formula, one built by analogy with a form of Ti₃Se₄, in space group P6_3/m.", "The magnetic order is undecided, since the lowest states are too close to rank with confidence."]}, "run_times": {"this_property": ["Our DFT code, r²SCAN single point with Bader charges (7 atoms, 864 k-points, spin-polarised): 35 s on 16 vCPUs (AMD EPYC)."]}}